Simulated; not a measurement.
{"formula": "BaLaGa", "space_group": "P4/nmm", "property": "relaxed structure and formation energy", "method": {"name": "r²SCAN", "program": "dft", "known_error": "On alloys and other crystals with few anions or none in our tests, it missed measured formation enthalpies by 0.05 eV per atom and volumes by 1.5% on average. Its competing phases and elements may have used any of our builds. Put on one zero, their energies agreed within 0.13 meV per atom in nine of ten, but about one magnetic run in fifty ended in another state."}, "notes": ["A learned potential took the relaxation's first steps, and DFT finished it. No distortion of lower symmetry was looked for, except any that an order of spins or orbitals brings, so the crystal may be unstable against one.", "The hull is built from a list of measured and predicted phases of these elements, in the same method. Most of those were relaxed by a learned potential and then loosely by DFT, which in a few left the potential's cell as it was.", "The states at the Fermi level are averaged over about 0.1 eV.", "Our list of phases has no other structure of this formula, so none was compared."], "values": {"formation_energy_eV_per_atom": -0.428, "energy_above_hull_meV_per_atom": 32, "cohesive_energy_eV_per_atom": 3.36, "band_gap_eV": 0.0, "states_at_fermi_level_per_eV_per_atom": 0.35, "unenhanced_sommerfeld_coefficient_mJ_per_K2_per_mol_of_atoms": 0.83, "density_g_per_cm3": 5.21, "volume_Å3_per_atom": 36.78, "magnetic_order": "none", "dimensions_of_bonding": 3, "is_polar": false, "nearest_neighbours_Å": {"La–Ga": 3.15, "Ba–Ga": 3.29}, "neighbours": {"Ba": "5 Ga (1 at 3.29 and 4 at 3.91 Å), 4 La at 3.99 Å and 4 Ba at 4.22 Å", "La": "4 Ga at 3.15 Å, 4 La at 3.70 Å and 4 Ba at 3.99 Å [distorted cuboctahedron]", "Ga": "4 La at 3.15 Å and 5 Ba (1 at 3.29 and 4 at 3.91 Å)"}, "lowest_mixture_of_other_formulas": [{"formula": "LaGa", "space_group": "Cmcm", "share_of_atoms": 0.667, "formation_energy_eV_per_atom": -0.69, "structure_is_from": "the Materials Project"}, {"formula": "Ba", "share_of_atoms": 0.333}], "energy_above_that_mixture_meV_per_atom": 32}, "structure": {"origin_choice": 2, "cell": {"a": 5.235, "c": 8.053}, "sites": [["Ba", "2c", 0.25, 0.25, 0.3743], ["La", "2a", 0.75, 0.25, 0], ["Ga", "2c", 0.25, 0.25, 0.7823]], "relaxed_in": "r²SCAN", "before_relaxation": {"source": "a calculated one from the Alexandria database", "space_group": "P4/nmm", "origin_choice": 2, "cell": {"a": 5.21, "c": 8.159}, "sites": [["Ba", "2c", 0.25, 0.25, 0.3729], ["La", "2a", 0.75, 0.25, 0], ["Ga", "2c", 0.25, 0.25, 0.7801]]}}, "notes_on_the_results": {"notes": ["The formation energy is relative to bcc Ba, double hcp La and α-Ga.", "No lower state came from starting with parallel or opposed spins."]}, "run_times": {"relaxation_and_ground_state": ["The learned potential PET-MAD, first guess at the structure, which DFT may not use (6 atoms): 16 s on 4 vCPUs (AMD EPYC).", "r²SCAN single point, 10 runs: from 6 s (6 atoms, 200 k-points, light settings) to 18 s (6 atoms, 150 k-points, spin-polarised, light settings) on 4 vCPUs, summing to 2.1 min.", "r²SCAN single point (12 atoms, 96 k-points, spin-polarised, light settings): 11 s on 16 vCPUs (AMD EPYC).", "r²SCAN relaxation (6 atoms, 245 k-points, 7 steps): 38 s on 4 vCPUs (Intel Xeon).", "r²SCAN relaxation (6 atoms, 384 k-points, 5 steps): 11 s on 16 vCPUs (AMD EPYC).", "r²SCAN single point with band energies (6 atoms, 192 k-points, bands at 123 k-points): 19 s on 4 vCPUs (Intel Xeon).", "Together these used 19 vCPU-minutes."]}}